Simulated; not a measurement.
{"formula": "FrAuPuSe3", "space_group": "Cmcm", "property": "refractive index and optical absorption", "method": {"name": "r²SCAN+rVV10 by independent particles, moved to HSE06's gap, without excitons, local fields, phonons or spin–orbit coupling", "program": "dft", "known_error": "We have no test on magnets, and in our tests on 54 other crystals with direct gaps over 1.2 eV, it missed the refractive index measured below the gap by 3% on average."}, "notes": ["Spin–orbit coupling, which is left out, splits a partly filled f shell, and may change the gap and this spectrum markedly.", "The onsets share the error of HSE06's gap. We have no test on such magnets, and in our tests on four magnetic dioxides of actinides HSE06 missed the measured gap by 0.3 eV on average.", "The remaining notes are on the crystal's structure and ground state.", "Nearly all the compounds of Fr from which the hull is built are copies of like elements' compounds, so a missing competing phase is likelier than usual.", "A partly filled 5f shell has several states in r²SCAN, and a calculation can end in one that is up to 0.1 eV per atom above the lowest, with another gap and another ranking of the magnetic orders.", "r²SCAN puts the filled 5f levels of plutonium too high and the empty ones too low, so the real gap may be much wider than r²SCAN's.", "r²SCAN+rVV10 can choose the wrong magnetic order, or give one to a crystal that really has none."], "caution": "Some of these results are doubtful; see the notes after them.", "structure": {"cell": {"a": 4.229, "b": 15.982, "c": 10.754}, "sites": [["Fr", "4c", 0, 0.2538, 0.25], ["Au", "4c", 0, 0.5455, 0.25], ["Pu", "4a", 0, 0, 0], ["Se", "4c", 0, 0.9422, 0.25], ["Se", "8f", 0, 0.3824, 0.5391]], "relaxed_in": "r²SCAN+rVV10", "starting_structure": "a guess, made by putting other elements into another crystal's structure, with its cell estimated from like compounds, by learned potentials and a fit to DFT's volumes"}, "values": {"refractive_index_at_long_wavelengths": 2.99, "electronic_permittivity": 9.1, "refractive_index_at_589_nm": 2.11, "refractive_index_at_589_nm_by_polarisation": {"along a": 2.27, "along b": 2.66, "along c": 1.39}, "birefringence_at_long_wavelengths": 0.931, "birefringence_at_589_nm": 1.265, "abbe_number": null, "onset_of_direct_absorption_at_1_per_μm_eV": 0.96, "onset_above_band_gap_eV": 0.4, "onset_of_direct_absorption_at_10_per_μm_eV": 1.4, "direct_absorption_at_589_nm_per_μm": 14, "efficiency_of_an_ideal_solar_cell_0.5_μm_thick_by_direct_absorption_percent": 13.3}, "ground_state": {"method": "r²SCAN+rVV10", "program": "dft", "energy_above_hull_meV_per_atom": 0, "magnetic_order": "antiferromagnetic", "kind_of_order_is_decided_in_this_method": false}, "notes_on_the_results": {"notes": ["Every transition is moved up by 0.47 eV, which makes the least direct gap 0.90 eV, as in HSE06. The band gap in HSE06 is 0.55 eV, and without phonons nothing is absorbed between the two.", "The transition across r²SCAN+rVV10's least direct gap is forbidden or nearly so: its Kane energy 2|p|²/m is under 0.01 eV. The first transition at that point whose mean Kane energy is 1 eV or more lies 3.06 eV higher.", "Some polarisation reaches 1 per μm at 0.94 eV, and at 1.39 eV all of them do, a spread of 0.45 eV. By axis, it is first reached at 0.94 eV along a, 1.39 eV along b and 0.98 eV along c.", "Up to 8 eV, the mean ε₂, smoothed by 0.1 eV, has peaks of 9.4 at 1.5 eV and 7.1 at 4.7 eV.", "Light of 589 nm lies above the direct gap, so the index there is the real part of a complex one, which we haven't tested and which can change fast with the wavelength. The mean index rises by 0.2312 from 656 to 486 nm, for an Abbe number of 4.8, which doesn't count, since the crystal absorbs at or near those wavelengths.", "The mean indices, the absorption, its onsets and the efficiency are from n and k averaged over the three principal polarisations, whose permittivities are the eigenvalues of the complex tensor. The electronic permittivity is the mean of those eigenvalues in the static limit, and so needn't be the mean index squared. At 589 nm the three polarisations have indices of 1.39, 2.27 and 2.66, and coefficients 4πk/λ of 26, 13 and 4.6 per μm. Where the polarisations differ much, a real film or powder can be far from their mean, depending on its grains' size and orientation.", "Sunlight (AM1.5G) offers 64.6 mA/cm² above the band gap of 0.55 eV, of which a film 500 nm thick on a mirror, with no reflection at its front, absorbs 50.7 by direct transitions. With only the radiative loss of a perfect absorber with that gap, a film's efficiency would be 13.3%. That is as uncertain as the absorption near the edge.", "The shift exceeds the gap that it corrects, so the strength of the absorption near the edge is uncertain. Where that absorption is strong, the index is uncertain too, even at long wavelengths. In a magnet one shift for all transitions is crude, and those within an ion's own shell, which colour many such crystals, are missing. With Pu, spin–orbit coupling could lower the edge by anything from almost nothing to about 1.2 eV, and no value from this spectrum is corrected for that. If p, d or f levels of Au and Pu form a band edge, spin–orbit coupling mixes them, which can brighten a weak or forbidden transition, though not one that parity forbids, and can shrink the spread between polarisations. r²SCAN+rVV10 misplaces the f levels of Pu, so the transitions from or to them are unreliable.", "The remaining notes are on the crystal's structure and ground state.", "The ground state's moments on plutonium are the spins alone, without the orbital moments that spin–orbit coupling brings. The real moments on plutonium, and their order, may be quite different, or they may vanish.", "The magnetic order is undecided, since the lowest states are too close to rank with confidence.", "The ground state's band edges weren't searched for again with spin–orbit coupling, so its gap with that may be too wide.", "A run with spin–orbit coupling can settle in several states, so it was started both afresh and from the saved density of a run without the coupling. The start from the density gives the values with the coupling, since it ended 13 meV per Pu atom below the fresh start, which had a gap of 0.20 eV. These starts can't rule out a still lower state. Each run that read the density was on the DFT code, and its time includes a repeat of the run that saved it."]}, "run_times": {"this_property": ["HSE06 single point with band energies, 6 runs (24 atoms, 6 k-points, spin-polarised): from 20 min to 42 min (both of those: bands at 3 k-points) on 32 vCPUs (Intel Xeon), summing to 3.2 h.", "PBEsol+U single point, 2 runs (24 atoms, 6 k-points, spin-polarised): 2.5 to 5.5 min each on 4 vCPUs (Intel Xeon).", "PBEsol+U search for the lowest filling of the orbitals (24 atoms, 6 k-points, spin-polarised, light settings): 2.3 min on 16 vCPUs (AMD EPYC).", "r²SCAN+rVV10 single point with independent-particle optics, 2 runs (24 atoms, 60 k-points, spin-polarised): 3.6 min (1 k-point for the optics, 80 empty bands) and 52 min (175 empty bands, k·p interpolation between the k-points) on 16 vCPUs (Intel Xeon).", "Together these used 117 vCPU-hours."]}}